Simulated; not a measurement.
{"formula": "CsK2Mo3F12", "space_group": "R-3m", "property": "electric field gradients and quadrupole couplings", "method": {"name": "r²SCAN+U (U = 2.7 eV on Mo)", "program": "dft", "known_error": "In our tests on 74 crystals, none a known magnet or with a U, 83 quadrupole couplings lay typically 10% from the measured ones, but small ones can be far off, and in four salts with nearly degenerate d orbitals Fe's Mössbauer splittings were mostly 1.6 to 3 times too large."}, "notes": ["The gradients are for atoms at rest. Vzz is the tensor's principal value of largest size. A coupling is the size of eQVzz/h, for the isotope's tabulated quadrupole moment Q (Stone, IAEA, INDC(NDS)-0833, 2021). A site's number counts its element's sites in the structure's order.", "The gradients are those of the magnetic state, whose order, uneven filling of the orbitals or slight distortion can give a site a gradient or an asymmetry that the structure's symmetry forbids. Where it makes a site's atoms differ, the largest is given. An NQR line leaves out the hyperfine field of that order, which would split it.", "The remaining notes are on the crystal's structure and ground state.", "The gap in r²SCAN+U may be too narrow, but a U on Mo or W can also open a gap in a crystal that is really a metal.", "r²SCAN+U can choose the wrong magnetic order, or give one to a crystal that really has none."], "caution": "The crystal's structure or ground state is in some doubt; see the notes after the results.", "structure": {"cell": {"a": 7.812, "c": 19.211}, "sites": [["Cs", "3a", 0, 0, 0], ["K", "6c", 0, 0, 0.3622], ["Mo", "9d", 0.5, 0, 0.5], ["F", "18h", 0.1293, 0.8707, 0.1446], ["F", "18h", 0.1342, 0.8658, 0.7305]], "relaxed_in": "r²SCAN+U (U = 2.7 eV on Mo)", "starting_structure": "a calculated one from the Alexandria database"}, "values": {"sites": {"Cs": {"Vzz_1e21_V_per_m2": 8.41, "asymmetry": 0.0, "isotope": "133Cs", "quadrupole_coupling_size_MHz": 0.698, "highest_NQR_line_MHz": 0.15}, "K": {"Vzz_1e21_V_per_m2": -1.41, "asymmetry": 0.0, "Vzz_axis": "along c", "isotope": "39K", "quadrupole_coupling_size_MHz": 2.05, "highest_NQR_line_MHz": 1.03}, "Mo": {"Vzz_1e21_V_per_m2": -11.7, "asymmetry": 0.09, "isotope": "95Mo", "quadrupole_coupling_size_MHz": 6.24, "highest_NQR_line_MHz": 1.87}, "F1": {"Vzz_1e21_V_per_m2": 9.94, "asymmetry": 0.43}, "F2": {"Vzz_1e21_V_per_m2": 8.04, "asymmetry": 0.07}}}, "ground_state": {"method": "r²SCAN+U", "program": "dft", "energy_above_hull_meV_per_atom": 43, "magnetic_order": "ferrimagnetic", "kind_of_order_is_decided_in_this_method": false}, "notes_on_the_results": {"notes": ["The remaining notes are on the crystal's structure and ground state.", "The magnetic order is undecided, since the lowest states are too close to rank with confidence.", "The gap depends on the order: in r²SCAN+U and on the same k-points, another state, with opposed spins and no net moment, has a gap that is 0.28 eV wider."]}, "run_times": {"this_property": ["r²SCAN+U single point with electric field gradients (18 atoms, 128 k-points, spin-polarised): 19 s on 16 vCPUs (AMD EPYC)."]}}